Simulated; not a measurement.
{"property": "adsorption energy", "adsorbate": "Sb(SiMe3)3", "adsorbate_name": "tris(trimethylsilyl)antimony", "adsorbate_formula": "C9H27SbSi3", "surface": "α-cristobalite SiO₂(101) with 4.9 single silanols per nm²", "series": ["Adsorption of compounds of Sb on α-cristobalite SiO₂(101) with 4.9 single silanols per nm², changing the ligands", "Adsorption of Sb(SiMe3)3 on the metals, nitrides and oxides that meet in selective deposition, changing the surface"], "definition": "The energy of the slab with one adsorbate, less those of the relaxed clean slab and the free adsorbate, so that a negative one means binding. It has no zero-point, thermal or spin–orbit term.", "method": "Plane-wave PAW DFT, with a dipole correction and Gaussian smearing of 0.01 eV, extrapolated to none. r²SCAN+rVV10 relaxed the slabs at a cutoff of 570 eV with the Γ point. rev-vdW-DF2, RPBE-D3, HSE06-D3 and ωB97M-V are self-consistent single points on those structures, at 510 eV (570 for ωB97M-V). D3 is the dftd3 library's, with zero damping for RPBE and Becke–Johnson damping for HSE06. The free adsorbate is in a box, at Γ, relaxed from a conformer that the learned potential OrbMol chose. The DFT code's cutoffs are the middle of a smooth edge, and its single points have its search for lower electronic states. The slab's runs have no spin, and that with the adsorbate was tested for a magnetic state.", "slab": "The slab was cut from the bulk crystal, with two sheets of tetrahedra. Its lowest layers are held at the bulk's places, and their cut bonds are capped with H. Its top was annealed with the learned potential PET-MAD-S 1.6, and r²SCAN+rVV10 then chose among several forms. Its cell has 64 O, 32 Si and 16 H, and one adsorbate on one side, which is 0.61 per nm².", "search": "The learned potential PET-MAD with D3 and another learned potential proposed poses from 240 starts and 48 further moves. DFT took a few steps in 10 trials, and went on to relax 4. The search was for the whole molecule, and didn't look for its reactions, whose products may lie much lower. Starts were put in contact, so a barrier may lie between the gas and a structure here.", "known_errors": "Against 14 measured energies of small molecules on hydroxylated silica, r²SCAN+rVV10 failed our check. It missed them by 0.51 eV on average (95% of their mean), mostly binding too strongly, and changes between like cases by 0.30 eV (326%). The other methods' errors in the energies were 83% in rev-vdW-DF2, 78% in RPBE-D3, 101% in HSE06-D3 and 93% in ωB97M-V. All but one of those cases set a powder against the best site of a small patch of glass, which has deep hollows and strained Si. They leave out additions across a Si–O bond, by a rule made after the first results. On quartz, the one crystal, r²SCAN+rVV10's error was 5%. None of those adsorbates had Sb or Si. In 76 adsorptions of molecules on silicon and, less often, its oxide and nitride, mostly weak ones, the mean differences from our values corrected to CCSD(T) were 8% (0.05 eV) for r²SCAN+rVV10, 10% for rev-vdW-DF2, 12% for ωB97M-V, 15% for RPBE-D3 and 17% for HSE06-D3. In 70 random cases, two searches that were at least as thorough as this one differed by over 0.05 eV in five (by up to 1.2 eV, or about 50%), and in a sixth only one of them found a minimum with the molecule whole. So a lower structure is missed in a few per cent or more. In 25 cases, 1.3 to 2 times the area moved the energy by 0.02 eV on average (1%), and 0.19 at most. In 27 cases on nine crystalline faces, a slab half as thick again moved it by 0.01 eV on average (1%) and 0.08 at most, but on rutile TiO₂(110) the thickness moved it by up to 0.3 eV (12%).", "adsorption_energy_eV": {"r²SCAN+rVV10": -0.91, "rev-vdW-DF2": -0.82, "RPBE-D3": -0.87, "HSE06-D3": -1.12, "ωB97M-V": -0.96}, "agreement": "The 5 functionals agree on the sign. They span 0.30 eV, or 33% of r²SCAN+rVV10's value.", "log10_of_the_desorption_rate_per_s": {"about": "Only an estimate, which takes the binding energy for the barrier. Its prefactor of 1e16 per second is assumed, and could be off by two or three powers of ten. Each 0.1 eV of error in the energy is about another, and r²SCAN+rVV10 mostly binds too strongly, so the true rate is probably higher, and may lie outside the range. A reaction may come first.", "150 °C": {"r²SCAN+rVV10": 5, "range_over_the_functionals": [3, 6]}, "300 °C": {"r²SCAN+rVV10": 8, "range_over_the_functionals": [6, 9]}}, "in_r²SCAN+rVV10": {"geometry": {"about": "A bond here is a distance within 0.4 Å of the sum of two covalent radii, or 0.3 Å with H.", "binding": "No atom of it is within bonding distance of the surface, and it has no ordinary hydrogen bond.", "pair_that_comes_nearest_to_a_bond_ang": {"adsorbate Sb to surface H": 2.48}, "height_of_its_lowest_C_over_the_outermost_O_ang": 1.25, "its_most_changed_bonds_free_and_adsorbed_ang": {"Sb–Si": [[2.577, 2.587], [2.577, 2.582], [2.577, 2.574]]}, "largest_move_in_the_slab_but_for_H_ang": {"O": 0.34}, "shortest_distance_to_its_periodic_images_ang": 5.21}, "parts_of_the_energy_eV": {"straining_the_slab": 0.17, "straining_the_adsorbate": 0.06, "between_its_periodic_images_without_the_slab": -0.01, "joining_the_two_in_those_shapes": -1.13}, "rVV10's_term_within_the_whole_eV": -0.56, "bader_charges_e": {"net_on_the_adsorbate's_atoms": 0.12}, "dipole_of_the_free_adsorbate_debye": 1.4, "shift_of_the_vacuum_level_on_adsorption_eV": -0.51, "structure": {"about": "In Å, from the slab's nearest atom, with z along the outward normal.", "cell_ang": [[12.857, 0.0, 0.0], [-2.052, 12.692, 0.0], [0.0, 0.0, 32.0]], "adsorbate": ["Sb 0.66 -1.63 1.76", "C 0.82 1.28 3.91", "Si 1.68 -0.38 3.77", "C 3.49 -0.11 3.38", "C 1.51 -1.30 5.40", "H 0.85 1.83 2.96", "H 1.31 1.89 4.67", "H -0.23 1.17 4.20", "H 4.02 -1.05 3.25", "H 3.97 0.43 4.20", "H 3.62 0.47 2.46", "H 2.04 -2.25 5.38", "H 0.47 -1.50 5.64", "H 1.94 -0.69 6.20", "C -2.45 0.26 1.87", "Si -1.86 -1.46 2.34", "C -2.25 -1.75 4.15", "C -2.76 -2.70 1.26", "H -3.51 0.36 2.14", "H -1.90 1.04 2.39", "H -2.36 0.43 0.80", "H -1.89 -2.72 4.50", "H -1.80 -0.98 4.77", "H -3.33 -1.71 4.30", "H -3.84 -2.62 1.43", "H -2.58 -2.49 0.20", "H -2.46 -3.73 1.45", "C 0.96 -5.21 0.96", "Si 1.27 -4.05 2.39", "C 3.09 -4.06 2.82", "C 0.26 -4.64 3.86", "H 1.51 -4.92 0.07", "H 1.27 -6.22 1.24", "H -0.10 -5.24 0.70", "H 3.41 -5.09 3.04", "H 3.69 -3.70 1.98", "H 3.32 -3.45 3.70", "H 0.59 -5.65 4.15", "H -0.80 -4.71 3.60", "H 0.36 -3.99 4.72"], "nearest_atoms_of_the_slab": ["H 0.00 0.00 0.00", "O -2.39 -5.76 -0.33", "O -0.31 0.56 -0.75", "H 4.35 -2.59 -0.31", "H -2.10 -6.68 -0.26", "O 1.71 -3.78 -2.32", "O 3.27 0.75 -0.20", "H 2.67 0.01 -0.05", "O 3.45 -2.79 -0.59", "H -5.86 -3.47 -0.23", "O -0.83 -3.97 -1.64", "O -6.13 -2.55 -0.31", "O -3.41 -4.15 -2.08", "O 1.34 -8.92 -0.32", "O -4.51 -0.82 -1.63", "O 2.93 -7.15 -1.63", "Si -2.07 -5.00 -1.74", "Si 3.26 -3.42 -2.08", "O -2.02 -0.66 -2.45", "H -0.39 2.86 -0.24", "O -3.36 1.53 -2.19", "H -3.04 3.57 -0.29", "O 0.34 -7.30 -2.07", "Si 0.24 -3.17 -2.58", "O 4.08 -4.80 -2.22", "Si -0.49 -0.23 -2.16", "Si 1.67 -8.17 -1.72", "Si -3.50 -0.03 -2.60"]}}, "orbital_levels_from_the_vacuum_eV": {"about": "A thin slab's edges differ from a thick crystal's, and may be those of either face. An empty level within 1.2 eV of the vacuum is left out.", "r²SCAN+rVV10": {"clean_slab_over_the_whole_zone": {"highest_filled": -8.31, "lowest_empty": -1.59}, "free_adsorbate": {"highest_filled": -5.23}, "with_the_adsorbate_on_the_mesh": {"highest_filled": -5.32, "shares_of_those_on_the_adsorbate": [0.81]}}, "HSE06": {"clean_slab_over_the_whole_zone": {"highest_filled": -9.17, "lowest_empty": -1.4}, "free_adsorbate": {"highest_filled": -5.58}, "with_the_adsorbate_on_the_mesh": {"highest_filled": -5.67, "shares_of_those_on_the_adsorbate": [0.82]}}}, "runs_below": "They are those on the slab with its adsorbate, and any that ran out of memory. The references' had like inputs, and are left out with their warnings. The first steps were stopped after six on purpose, which the DFT code can call a failure.", "run_times": ["relaxations with a learned potential, and not DFT (152 atoms): 56 s on one shared H100.", "search for poses with the learned potential PET-MAD-S 1.6.0 and D3 (152 atoms): 2,456 s on 16 vCPUs (AMD EPYC).", "r²SCAN+rVV10 first steps from several poses in the DFT code, 3 runs (152 atoms): 318 to 625 s each on 8 vCPUs (AMD EPYC).", "r²SCAN+rVV10 relaxation, 4 runs (152 atoms): 192 to 423 s each on 8 vCPUs (AMD EPYC).", "run in the DFT code that needed more memory, 2 runs: 115 to 118 s each on 8 vCPUs (AMD EPYC).", "r²SCAN+rVV10 single point, 2 runs (152 atoms): 110 to 143 s each on 16 vCPUs (AMD EPYC).", "rev-vdW-DF2 and RPBE single points (152 atoms): 86 s on 8 vCPUs (Intel Xeon).", "HSE06 single point (152 atoms): 21 s on one H200.", "ωB97M-V single point (152 atoms): 27 s on one H200."]}